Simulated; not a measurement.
{"formula": "RbKSnSe2S", "space_group": "P-1", "property": "Mössbauer parameters", "of": {"nucleus": "119Sn"}, "method": {"name": "r²SCAN+rVV10", "program": "dft", "known_error": "In our tests its isomer shifts missed 27 measured ones by 0.12 mm/s on average, and its splittings were typically a quarter off, and too large for tin(II)."}, "notes": ["The parameters are for atoms at rest. Velocities are for the γ ray of 23.87 keV. The splitting has the sign of eQVzz, for the excited level's tabulated quadrupole moment Q of −132 mb (Stone, IAEA, INDC(NDS)-0833, 2021).", "The isomer shift is against CaSnO₃ or SnO₂, from the density at the nucleus by a straight line that is fitted to the measured shifts of 27 sites. How well it ranks similar crystals hasn't been tested.", "Spin–orbit coupling is left out, which can move the gradients at and beside Sn. In our tests it moved some heavy elements' by next to nothing, and Bi's in Bi₂Se₃ by over half.", "Where the asymmetry is near 1, the signs and Vzz's axis say little.", "The remaining notes are on the crystal's structure and ground state.", "The gap in r²SCAN+rVV10 is typically 20 to 30% too narrow, by our tests."], "structure": {"cell": {"a": 6.935, "b": 7.73, "c": 8.515, "alpha": 76.69, "beta": 73.44, "gamma": 66.93}, "sites": [["Rb", "2i", 0.1527, 0.4526, 0.1847], ["K", "2i", 0.4001, 0.7999, 0.3742], ["Sn", "2i", 0.1433, 0.9379, 0.8101], ["Se", "2i", 0.136, 0.1861, 0.5683], ["Se", "2i", 0.3455, 0.6025, 0.7708], ["S", "2i", 0.2255, 0.0359, 0.035]], "relaxed_in": "r²SCAN+rVV10", "starting_structure": "a calculated one from the Open Quantum Materials Database"}, "values": {"sites": {"Sn": {"isomer_shift_mm_per_s": 1.41, "quadrupole_splitting_mm_per_s": -1.14, "Vzz_1e21_V_per_m2": 12.1, "asymmetry": 0.95, "Vzz_axis": "at 85° to its shortest bond (to Se)"}}}, "ground_state": {"method": "r²SCAN+rVV10", "program": "dft", "energy_above_hull_meV_per_atom": 1, "magnetic_order": "none"}, "notes_on_the_results": {"notes": ["By Löwdin's projections, Sn's valence shell holds 1.20 s and 2.07 p electrons, of which the p orbital along the axis of Vzz holds 0.66 electrons, and the two across it 0.70 each on average. These counts move charge from anions to cations, so they compare only between sites with like neighbours, and to about 0.03 electron. In our tests an imbalance of under 0.2 electron followed the gradient poorly. In a few test crystals an s electron was worth about +3.6 mm/s of shift, and a p electron −0.4."]}, "run_times": {"this_property": ["r²SCAN+rVV10 single point with electric field gradients (12 atoms, 120 k-points): 23 s on 16 vCPUs (Intel Xeon).", "r²SCAN+rVV10 single point (12 atoms, 120 k-points): 31 s on 16 vCPUs (Intel Xeon).", "Together these used 14 vCPU-minutes."]}}